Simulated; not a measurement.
{"formula": "Ba4SrHf5O15", "space_group": "R-3m", "property": "large polarons", "method": {"name": "r²SCAN, by Fröhlich's model and Feynman's solution of it, from the band masses, the Born charges and the vibrations at Γ", "program": "dft", "known_error": "In our tests on six simple semiconductors and halides, the electrons' coupling lay within 20% of the value that follows from measurements in five (listed by Devreese, arXiv:cond-mat/0004497) and was half of it in CuCl (whose measured phonon we took from memory), and holes, edges of d or f bands and compounds of Pb, Bi or Po weren't tested."}, "notes": ["The values leave out spin–orbit coupling.", "The remaining notes are on the crystal's structure and ground state.", "The gap in r²SCAN is typically 20 to 30% too narrow, by our tests."], "structure": {"cell": {"a": 5.892, "c": 36.061}, "sites": [["Ba", "6c", 0, 0, 0.1999], ["Ba", "6c", 0, 0, 0.3996], ["Sr", "3a", 0, 0, 0], ["Hf", "3b", 0, 0, 0.5], ["Hf", "6c", 0, 0, 0.0995], ["Hf", "6c", 0, 0, 0.3003], ["O", "9e", 0.5, 0, 0], ["O", "18h", 0.1654, 0.8346, 0.9341], ["O", "18h", 0.1666, 0.8334, 0.1332]], "relaxed_in": "r²SCAN", "starting_structure": "a calculated one from the Materials Project"}, "values": {"electron_frohlich_coupling": null, "electron_polaron_binding_meV": null, "electron_polaron_mass_m_e": null, "hole_frohlich_coupling": null, "hole_polaron_binding_meV": null, "hole_polaron_mass_m_e": null, "mean_longitudinal_polar_phonon_meV": null}, "ground_state": {"method": "r²SCAN", "program": "dft", "energy_above_hull_meV_per_atom": 9, "magnetic_order": "none"}, "notes_on_the_results": {"notes": ["A vibration at Γ is imaginary, at 84i cm⁻¹, so the crystal would distort. That vibration's kinetic energy is 100% O. The model can't be solved with that vibration. ε∞, which doesn't depend on the vibrations, is 4.28."]}, "run_times": {"this_property": ["r²SCAN DFPT Γ-point phonons, permittivity and Born charges with their ground state (25 atoms, 32 k-points, further k-points of its own for the field's response): 4.8 min on 4 vCPUs (Intel Xeon 6975P-C).", "r²SCAN single point with band energies, 2 runs (25 atoms, 32 k-points, bands at 56 k-points): 20 to 26 s each on 16 vCPUs (Intel Xeon).", "Together these used 32 vCPU-minutes."]}}